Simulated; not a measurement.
{"formula": "LaZn3Sb3", "space_group": "P6_3/mmc", "property": "band gap", "method": {"name": "HSE06, without phonons or spin–orbit coupling, but for the values that name the coupling", "program": "dft", "known_error": "In our tests on 27 semiconductors to which it gave under 1 eV, HSE06 missed the measured gap by 0.2 eV on average."}, "notes": ["The change that spin–orbit coupling makes to the gap is from HSE06 made self-consistent with it.", "In our tests on 16 gaps under 4 eV, HSE06 with the coupling was 0.2 eV narrower than measured on average, and it can be 1 eV narrower in an ionic crystal."], "caution": "Some of these results are doubtful; see the notes after them.", "structure": {"cell": {"a": 4.463, "c": 21.882}, "sites": [["La", "2a", 0, 0, 0], ["Zn", "2c", "1/3", "2/3", 0.25], ["Zn", "4f", "1/3", "2/3", 0.6275], ["Sb", "2d", "1/3", "2/3", 0.75], ["Sb", "4f", "1/3", "2/3", 0.0896]], "relaxed_in": "r²SCAN+rVV10", "starting_structure": "a guess, made by putting other elements into another crystal's structure, and relaxing or resizing it with learned potentials"}, "values": {"band_gap_eV": 0.25, "gap_type": "indirect", "valence_top_at": "Γ", "conduction_bottom_at": "M", "least_direct_gap_eV": 0.57, "least_direct_gap_at": "Γ", "band_gap_with_spin_orbit_eV": 0.0}, "ground_state": {"method": "r²SCAN+rVV10", "program": "dft", "energy_above_hull_meV_per_atom": 39, "band_gap_eV": 0.12, "band_gap_with_spin_orbit_eV": 0.0, "magnetic_order": "none"}, "notes_on_the_results": {"notes": ["With the coupling, any gap is under 0.05 eV.", "The remaining notes are on the crystal's structure and ground state.", "Another structure of this formula, one built by analogy with a form of LaZn₃As₃, in space group Pnma, lies 21 meV per atom below the crystal.", "Spin–orbit coupling takes the ground state's density of states at the Fermi level from 0.00 to 0.04 per eV per atom."]}, "run_times": {"this_property": ["HSE06 single point (14 atoms, 72 k-points): 54 s on 16 vCPUs (Intel Xeon).", "HSE06 single point with band energies, 3 runs (14 atoms, bands at 3 k-points): from 50 s (25 k-points) to 1.9 min (72 k-points) on 16 vCPUs (Intel Xeon), summing to 3.6 min.", "HSE06+SOC single point with band energies (14 atoms, 25 k-points, bands at 1 k-point): 4.5 min on 16 vCPUs (Intel Xeon).", "Together these used 2.4 vCPU-hours."]}}